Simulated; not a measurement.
{"formula": "CaOsO3", "space_group": "Pnma", "property": "relaxed structure and formation energy", "method": {"name": "r²SCAN", "program": "our DFT code", "known_error": "On oxides and halides in our tests, it missed measured formation enthalpies by 0.07 eV per atom and volumes by 1% on average. Its competing phases and elements may have used one too. Put on one zero, their energies agreed within 0.13 meV per atom in nine of ten, but about one magnetic run in fifty ended in another state."}, "notes": ["A learned potential took the relaxation's first steps, and DFT finished it. No distortion of lower symmetry was looked for, except any that an order of spins or orbitals brings, so the crystal may be unstable against one.", "The values with spin–orbit coupling rest on a further run, with no atom moved and the spins started along c. All the others leave it out. In our tests on six compounds, our DFT code and VASP differed by 0.01 eV per atom on average in the coupling's effect on the formation energy.", "The hull is built from a list of measured and predicted phases of these elements, in the same method. Most of those were relaxed by a learned potential and then loosely by DFT, which in a few left the potential's cell as it was.", "In our tests the cohesive energies of 22 transition metals missed by 0.4 eV per atom on average, and a compound carries its elements' errors in proportion.", "The states at the Fermi level are averaged over about 0.1 eV.", "A label such as O1 counts that element's sites, in the structure's order.", "The formation energy is relative to fcc Ca, hcp Os and O₂ molecules.", "The relaxed crystal is itself among the listed phases, one from the Materials Project.", "Without a U, r²SCAN can turn an insulating oxide or halide with moments into a metal.", "The magnetic orders were compared without spin–orbit coupling, which is strong on Os, and can change which is lowest.", "r²SCAN can give a metal moments that are too large, or that the real one lacks, and can choose the wrong order."], "caution": "Some of these results are doubtful; see the notes after them.", "structure": {"cell": {"a": 5.614, "b": 7.669, "c": 5.335}, "sites": [["Ca", "4c", 0.0631, 0.25, 0.48], ["Os", "4a", 0, 0, 0], ["O", "4c", 0.4694, 0.25, 0.6032], ["O", "8d", 0.201, 0.5488, 0.6945]], "relaxed_in": "r²SCAN", "before_relaxation": {"source": "a calculated one from the Open Quantum Materials Database", "space_group": "Pnma", "cell": {"a": 5.605, "b": 7.68, "c": 5.334}, "sites": [["Ca", "4c", 0.0613, 0.25, 0.4808], ["Os", "4a", 0, 0, 0], ["O", "4c", 0.4649, 0.25, 0.606], ["O", "8d", 0.2003, 0.5521, 0.6946]]}}, "values": {"formation_energy_eV_per_atom": -1.961, "energy_above_hull_meV_per_atom": 86, "cohesive_energy_eV_per_atom": 5.71, "band_gap_eV": 0.0, "states_at_fermi_level_per_eV_per_atom": 0.3, "unenhanced_sommerfeld_coefficient_mJ_per_K2_per_mol_of_atoms": 0.71, "density_g_per_cm3": 8.05, "volume_Å3_per_atom": 11.48, "magnetic_order": "antiferromagnetic", "kind_of_order_is_decided_in_this_method": false, "net_moment_μB_per_formula_unit": 0.0, "formation_energy_with_spin_orbit_eV_per_atom": -1.975, "band_gap_with_spin_orbit_eV": 0.0, "states_at_fermi_level_with_spin_orbit_per_eV_per_atom": 0.32, "dimensions_of_bonding": 3, "is_polar": false, "nearest_neighbours_Å": {"Os–O": 2.0, "Ca–O": 2.29}, "neighbours": {"Ca": "8 O at 2.29 to 2.68 Å [1 more O at 3.16 Å]", "Os": "6 O (2 at 2.00, 2 at 2.01 and 2 at 2.02 Å) [OsO₆ octahedron]", "O1": "2 Os at 2.00 Å (147° apart) and 2 Ca at 2.29 and 2.37 Å", "O2": "2 Os at 2.01 and 2.02 Å (148° apart) and 3 Ca (1 at 2.33, 1 at 2.54 and 1 at 2.68 Å)"}, "shortest_distances_of_other_pairs_Å": {"Ca–Os": 3.11, "Ca–Ca": 3.73, "Os–Os": 3.83}, "lowest_mixture_of_other_formulas": [{"formula": "Ca2Os2O7", "space_group": "Ima2", "share_of_atoms": 0.66, "formation_energy_eV_per_atom": -2.02, "structure_is_from": "the Materials Project"}, {"formula": "Ca4Os2O9", "space_group": "P2_1/c", "share_of_atoms": 0.3, "formation_energy_eV_per_atom": -2.38, "structure_is_by_analogy": true}, {"formula": "Os", "share_of_atoms": 0.04}], "energy_above_that_mixture_meV_per_atom": 86}, "notes_on_the_results": {"notes": ["Through its 8 O, Ca shares faces with 2 Os, edges with 4 Ca and 4 Os, and corners with 6 Ca and 2 Os. Through its 6 O, Os shares faces with 2 Ca, edges with 4 Ca, and corners with 2 Ca and 6 Os (Os–O–Os 147 to 148°).", "Another structure of this formula, one from OQMD in space group C2/m, lies 19 meV per atom below the crystal. That structure has a formation energy of −1.981 eV per atom and 13.8 Å³ per atom, and is listed with 10 atoms in its primitive cell. On its own mesh of k-points, that structure's gap is 1.0 eV in r²SCAN (a full calculation may find another magnetic order, and a gap that differs by about 1 eV).", "The magnetic order is undecided, since the lowest states are too close to rank with confidence.", "By the formula's charges, its Os has four 5d electrons, and in an octahedron spin–orbit coupling usually leaves such an ion with no moment (J = 0). So the real crystal may well have no moments on Os, and no order of them. In our tests K₂OsBr₆ and Ba₂YIrO₆ kept their moments even with the coupling, though both are really non-magnetic (Warzanowski et al., doi:10.1103/PhysRevB.108.125120, 2023; and Hammerath et al., arXiv:1707.06027, 2017)."]}, "run_times": {"relaxation_and_ground_state": ["Our DFT code, r²SCAN single point, 22 runs: from 6 s (20 atoms, 120 k-points, light settings) to 2.6 min (40 atoms, 60 k-points, spin-polarised, light settings) on 4 vCPUs, summing to 20 min.", "Our DFT code, r²SCAN single point, 5 runs (spin-polarised): from 3 s (40 atoms, 54 k-points, light settings) to 5 s (40 atoms, 196 k-points) on one H100 GPU, summing to 20 s.", "Our DFT code, r²SCAN single point, 2 runs (spin-polarised): 41 s (20 atoms, 392 k-points) and 44 s (80 atoms, 48 k-points, light settings) on 16 vCPUs.", "Our DFT code, r²SCAN relaxation (20 atoms, 180 k-points, spin-polarised, 5 steps): 2.1 min on 4 vCPUs (Intel Xeon Platinum 8375C).", "Our DFT code, r²SCAN relaxation, 3 runs (spin-polarised): from 23 s (20 atoms, 180 k-points, 6 steps) to 54 s (40 atoms, 100 k-points, 5 steps) on 16 vCPUs (AMD EPYC), summing to 2.0 min.", "Our DFT code, r²SCAN single point with band energies (40 atoms, 196 k-points, bands at 120 k-points, spin-polarised): 2.5 min on 16 vCPUs (AMD EPYC).", "Our DFT code, r²SCAN single point with density of states (40 atoms, 50 k-points, 400-point k-mesh for the density of states, spin-polarised): 1.7 min on 16 vCPUs (AMD EPYC).", "Our DFT code, r²SCAN+SOC single point with density of states (40 atoms, 50 k-points, 400-point k-mesh for the density of states): 29 min on 16 vCPUs (Intel Xeon).", "Together these used 11 vCPU-hours and 20 s of an H100."]}}